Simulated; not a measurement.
{"formula": "GaAs", "space_group": "F-43m", "property": "core-level binding energy in X-ray photoemission", "of": {"line": "As 3d5/2"}, "method": {"name": "HSE06 without the valence electrons' spin–orbit coupling, with a core electron taken out of one atom in a supercell of 32 atoms, and the valence electrons relaxed (ΔSCF)", "program": "dft", "known_error": "In our tests without moments, this calculation in HSE06 put 15 measured lines of elements past Ti too low by 0.4 to 2.8 eV, so only differences between one element's crystals should be set against measurements."}, "notes": ["The hole leaves the supercell charged. The DFT code adds 0.20 eV for its periodic images, with the electrons' permittivity of 11.6 that it gives in r²SCAN.", "Counted from the valence band's top, an energy tells as much of that top as of the atom's charge, and a spectrum that is counted from the Fermi level would lie higher.", "The energies are the calculation's own, with no measured line to set their scale. In the supercell, the DFT code's search for a lower state of the electrons was off. Satellites, vibrations and surfaces are left out."], "values": {"binding_energy_from_the_valence_band_top_eV": 40.06, "counted_from": "the valence band's top"}, "structure": {"cell": {"a": 5.666}, "sites": [["Ga", "4a", 0, 0, 0], ["As", "4c", 0.25, 0.25, 0.25]], "relaxed_in": "r²SCAN", "starting_structure": "a measured one from the Crystallography Open Database"}, "measured": ["The measured binding energy of the core level of its As atoms is 40.47 eV, for the 3d5/2 line, counted from the valence band's top, at room temperature, by x-ray photoemission, on a single crystal (Kraut et al., Rockwell International Report MRDC41099.1FR, 1983)."], "ground_state": {"method": "r²SCAN", "program": "dft", "energy_above_hull_meV_per_atom": 0, "magnetic_order": "none"}, "notes_on_the_results": {"notes": ["The same calculation in plain r²SCAN gives 41.15 eV. Part of that difference is the core's own, and alike in all of the element's crystals.", "The remaining notes are on the crystal's structure and ground state.", "At its size, the gap in r²SCAN is typically 20 to 40% too narrow, by our tests, and can be under half the real one."]}, "run_times": {"this_property": ["HSE06 single point (2 atoms, 432 k-points): 7 s on 16 vCPUs (AMD EPYC).", "r²SCAN DFPT permittivity and Born charges with their ground state (2 atoms, 9×9×9 k-mesh, 9×9×9 k-mesh for the density and further k-points of its own for the field's response): 9 s on 4 vCPUs (AMD EPYC).", "pydefect, image-charge correction: 1 s on 4 vCPUs (AMD EPYC).", "HSE06 ΔSCF core-level binding energy from a ground state and a spin-polarised core-hole run (32 atoms, 3×3×3 k-mesh): 13 min on 16 vCPUs (AMD EPYC).", "r²SCAN single point (2 atoms, 432 k-points): 3 s on 4 vCPUs (AMD EPYC).", "r²SCAN ΔSCF core-level binding energy from a ground state and a spin-polarised core-hole run (32 atoms, 3×3×3 k-mesh): 30 s on 16 vCPUs (AMD EPYC).", "Together these used 3.5 vCPU-hours."]}}